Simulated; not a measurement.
{"formula": "SrCaNF", "space_group": "R3m", "property": "point defect", "of": {"defect": "Ca vacancy"}, "method": {"name": "HSE06 supercell at one k-point, with the atoms held where r²SCAN left them after a search in PBEsol, and corrected for its size", "program": "VASP 6.6.1, with our DFT code for the band gap and the permittivities, and pydefect 0.10.1 for the correction", "known_error": "This sort of defect wasn't checked systematically, but donors' levels deeper than 0.1 eV were 0.3 eV from measured ones on average, and anion vacancies' 0.5 eV; it binds localised holes less deeply than our study in r²SCAN, by up to 2 eV in the widest gaps."}, "notes": ["Charges from +4 to −2 were calculated, in a supercell of 48 atoms whose images lie 9.6 Å apart. There, at one mean-value k-point, away from Γ, VASP relaxed 38 defect structures with PBEsol, and then, with r²SCAN, the best at each charge that the defect held. A relaxation stops, often at its first step in the second functional, once it is predicted to gain under 4 meV more in the first or 8 meV in the second, and that gain is counted. One that runs out of steps may have up to 50 meV left. The size correction (after Kumagai and Oba) uses a static permittivity of 12 to 22 by axis.", "At a charge of 0 or above, the vacancy's holes can bond the anions around it in many ways. So further starting structures brought those anions together, or moved one towards the empty site. The most promising new structures, if any, were also relaxed in r²SCAN, and count where it finds them clearly lower. A still lower one isn't ruled out.", "Only the nearest neighbours are listed, so longer bonds may be left out.", "The remaining notes are on the crystal's structure and ground state.", "The gap in r²SCAN is typically 20 to 30% too narrow, by our tests."], "caution": "Some of these results are doubtful; see the notes after them.", "structure": {"cell": {"a": 3.644, "c": 17.791}, "sites": [["Sr", "3a", 0, 0, 0], ["Ca", "3a", 0, 0, 0.4805], ["N", "3a", 0, 0, 0.7462], ["F", "3a", 0, 0, 0.2378]], "relaxed_in": "r²SCAN", "starting_structure": "a calculated one from the Open Quantum Materials Database"}, "values": {"host_band_gap_eV": 2.85, "stable_charges": [4, 3, 1, -1, -2], "further_charges_may_be_stable": true, "transition_levels": [{"charges": "+4/+3", "above_valence_band_eV": null, "below_conduction_band_eV": null}, {"charges": "+3/+1", "above_valence_band_eV": null, "below_conduction_band_eV": null}, {"charges": "+1/-1", "above_valence_band_eV": 1.17, "below_conduction_band_eV": 1.68}, {"charges": "-1/-2", "above_valence_band_eV": 1.2, "below_conduction_band_eV": 1.65}]}, "ground_state": {"method": "r²SCAN", "program": "our DFT code", "energy_above_hull_meV_per_atom": 21, "magnetic_order": "none"}, "notes_on_the_results": {"notes": ["VASP then ran HSE06 on eight of the defect's structures and on the perfect cell, with the atoms held. Those are the states that were stable in r²SCAN or might become so, and the hybrid hasn't tested any other charge. The valence-band top is the perfect cell's highest level, moved by r²SCAN's step from its k-point to the true top, and the gap of 2.9 eV is HSE06's by our DFT code.", "A hybrid can put a charge's structures and spins in another order than r²SCAN does, and tends to favour bonds between anions. So any other one that r²SCAN had relaxed was to be repeated too, if by r²SCAN's differences of energy it would come within 0.2 eV of being stable in HSE06, or within 0.8 eV where it has more such bonds than r²SCAN's choice. That added one run, at a charge of +2, but that changes none of the stable states.", "As the Fermi level rises through the gap, the defect's charge goes from +4 to +3, then +1, then −1, then −2. (+1/−1) lies 1.17 eV above the valence-band top and 1.68 eV below the conduction-band bottom. (−1/−2) lies 1.20 eV above the valence-band top and 1.65 eV below the conduction-band bottom.", "At a charge of −2, its 3 nearest N (at first 2.42 Å away) move about 0.25 Å outwards, and its 3 nearest F (at first 2.65 Å away) move about 0.25 Å outwards. At a charge of −1, with one unpaired electron and 78% of the atoms' spin on one N, its 3 nearest N (at first 2.42 Å away) move about 0.25 Å outwards, and its 3 nearest F (at first 2.65 Å away) move about 0.25 Å outwards. At a charge of +1, with one unpaired electron and 75% of the atoms' spin on two N, one N atom nearby moves 2.4 Å, into the empty site, and then has 1 N at 1.28 Å. At a charge of +3, with one unpaired electron and 63% of the atoms' spin on three Sr and one Ca, one N atom nearby moves 2.6 Å, into the empty site, and then has 2 N at 1.34 Å. At a charge of +4, one N atom nearby moves 2.4 Å, into the empty site, and then has 2 N at 1.31 to 1.35 Å.", "At a charge of +2, HSE06 leaves a force of 1.2 eV/Å, net of any in the perfect cell, on an atom of a localised state that misses being stable by 0.12 eV, so that state might gain up to some tenths of an eV by relaxing. With self-interaction taken out, the study in r²SCAN traps a hole 1.30 eV from the valence-band top, at a charge of −1. Methods can differ by half an eV or more on such a carrier, even on one structure.", "Where this defect's charge is +4, +3 or +2, an atom has left its site, or a carrier lies some way off, so the defect has no clear centre. The size correction's point charge is then put at whichever of several places, among the defect's parts, makes the correction largest. One point charge describes so extended a defect only roughly, so those energies and their levels are less sure.", "The study in r²SCAN has these doubts, which the hybrid hasn't tested. With the Fermi level at the valence-band top, Sr on Ca's site and a distant vacancy of Sr together may cost less, so there this vacancy may turn into such a pair.", "In the study in r²SCAN, the last hole at a charge of +4 is bound hardly more deeply, if at all, than one that traps itself in the perfect crystal, which gains 0.49 eV with its self-interaction avoided. So it may belong or pass to the host, and that charge may not be stable. HSE06 often makes so wide a gap too narrow, by a few tenths of an eV or, in the widest, by over 2 eV, so levels may lie further from one edge or both than is given, and one just inside the true gap may be missed.", "Separate calculations, on this crystal or similar ones, suggest that, at a charge of +4, +1, 0, −1 or −2, the vacancy may have a lower structure than this search found. So the values that this is estimated to change most aren't given, and others may be off by some tenths of an eV. The other values and notes are for the structures that were found, which may persist behind a barrier that wasn't calculated.", "At one or more charges, the potentials at the distant atoms, on which the correction for the supercell's size is aligned, disagree among themselves. So that correction is unusually uncertain there, and the values that it's likeliest to spoil aren't given."]}, "run_times": {"this_property": ["Our DFT code, r²SCAN single point (4 atoms, 196 k-points): 6 s on 4 vCPUs (Intel Xeon).", "Our DFT code, HSE06 single point with band energies (4 atoms, 196 k-points, bands at 2 k-points): 16 s on 16 vCPUs (AMD EPYC).", "Our DFT code, r²SCAN single point with band energies (4 atoms, 256 k-points, bands at 4 k-points): 6 s on 4 vCPUs (Intel Xeon).", "Our DFT code, r²SCAN DFPT Γ-point phonons, permittivity and Born charges with their ground state (4 atoms, 242 k-points, further k-points of its own for the field's response): 27 s on 4 vCPUs (Intel Xeon).", "pydefect, finite-size charge corrections, 55 runs: 1 to 3 s each on 4 vCPUs, summing to 2.1 min.", "Its runs, timed or not, include those on the perfect crystal, and the semilocal search for the defect's structures."]}}